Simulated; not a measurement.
{"formula": "Ag2AuZnGa", "space_group": "P2_1/m", "property": "relaxed structure and formation energy", "method": {"name": "r²SCAN", "program": "dft", "known_error": "On alloys and other crystals with few anions or none in our tests, it missed measured formation enthalpies by 0.05 eV per atom and volumes by 1.5% on average. Its competing phases and elements may have used any of our builds. Put on one zero, their energies agreed within 0.13 meV per atom in nine of ten, but about one magnetic run in fifty ended in another state."}, "notes": ["A learned potential took the relaxation's first steps, and DFT finished it. No distortion of lower symmetry was looked for, except any that an order of spins or orbitals brings, so the crystal may be unstable against one.", "The values with spin–orbit coupling rest on a further run, with no atom moved. All the others leave it out.", "The hull is built from a list of measured and predicted phases of these elements, in the same method. Most of those were relaxed by a learned potential and then loosely by DFT, which in a few left the potential's cell as it was.", "In our tests the cohesive energies of 22 transition metals missed by 0.4 eV per atom on average, and a compound carries its elements' errors in proportion.", "The states at the Fermi level are averaged over about 0.1 eV.", "A label such as Ag1 counts that element's sites, in the structure's order.", "The formation energy is relative to fcc Ag, fcc Au, hcp Zn and α-Ga.", "Our list of phases has no other structure of this formula, so none was compared."], "values": {"formation_energy_eV_per_atom": -0.059, "energy_above_hull_meV_per_atom": 72, "cohesive_energy_eV_per_atom": 2.75, "band_gap_eV": 0.0, "states_at_fermi_level_per_eV_per_atom": 0.27, "unenhanced_sommerfeld_coefficient_mJ_per_K2_per_mol_of_atoms": 0.64, "density_g_per_cm3": 11.09, "volume_Å3_per_atom": 16.41, "magnetic_order": "none", "formation_energy_with_spin_orbit_eV_per_atom": -0.063, "band_gap_with_spin_orbit_eV": 0.0, "states_at_fermi_level_with_spin_orbit_per_eV_per_atom": 0.27, "dimensions_of_bonding": 3, "is_polar": false, "nearest_neighbours_Å": {"Au–Ga": 2.74, "Zn–Ga": 2.76, "Ag–Ag": 2.79}, "neighbours": {"Ag1": "6 Ag at 2.79 to 2.97 Å, 1 Ga at 2.80 Å, 4 Zn (2 at 2.84 and 2 at 2.85 Å) and 1 Au at 2.92 Å [anticuboctahedron]", "Ag2": "4 Ag (1 at 2.79, 2 at 2.84 and 1 at 2.97 Å), 3 Zn (2 at 2.80 and 1 at 2.87 Å), 2 Au at 2.86 and 2.89 Å and 3 Ga (2 at 2.86 and 1 at 2.93 Å) [anticuboctahedron]", "Au": "4 Ga (2 at 2.74, 1 at 2.77 and 1 at 3.01 Å), 3 Ag (1 at 2.86, 1 at 2.89 and 1 at 2.92 Å), 3 Zn at 2.87 Å and 2 Au at 2.93 Å [anticuboctahedron]", "Zn": "2 Ga at 2.76 and 2.92 Å, 7 Ag at 2.80 to 2.87 Å and 3 Au at 2.87 Å [anticuboctahedron]", "Ga": "4 Au (2 at 2.74, 1 at 2.77 and 1 at 3.01 Å), 2 Zn at 2.76 and 2.92 Å, 4 Ag (1 at 2.80, 2 at 2.86 and 1 at 2.93 Å) and 2 Ga at 2.90 Å [anticuboctahedron]"}, "lowest_mixture_of_other_formulas": [{"formula": "AgAuZn2", "space_group": "Fm-3m", "share_of_atoms": 0.4, "formation_energy_eV_per_atom": -0.158, "structure_is_from": "the Materials Project"}, {"formula": "AuGa2", "space_group": "Fm-3m", "share_of_atoms": 0.3, "formation_energy_eV_per_atom": -0.225, "structure_is_from": "the Materials Project"}, {"formula": "Ag", "share_of_atoms": 0.3}], "energy_above_that_mixture_meV_per_atom": 72}, "structure": {"cell": {"a": 4.965, "b": 4.601, "c": 7.563, "beta": 108.24}, "sites": [["Ag", "2e", 0.1688, 0.25, 0.496], ["Ag", "2e", 0.7455, 0.25, 0.6993], ["Au", "2e", 0.3384, 0.25, 0.9017], ["Zn", "2e", 0.575, 0.25, 0.3001], ["Ga", "2e", 0.9642, 0.25, 0.107]], "relaxed_in": "r²SCAN", "before_relaxation": {"source": "a calculated one from the Alexandria database", "space_group": "P2_1/m", "cell": {"a": 4.981, "b": 4.805, "c": 7.507, "beta": 108}, "sites": [["Ag", "2e", 0.1655, 0.25, 0.4956], ["Ag", "2e", 0.7493, 0.25, 0.6997], ["Au", "2e", 0.3453, 0.25, 0.9074], ["Zn", "2e", 0.5692, 0.25, 0.3033], ["Ga", "2e", 0.9558, 0.25, 0.1032]]}}, "notes_on_the_results": {"notes": ["No lower state came from starting with parallel or opposed spins."]}, "run_times": {"relaxation_and_ground_state": ["The learned potential PET-MAD, first guess at the structure, which DFT may not use (10 atoms): 10 s on 4 vCPUs (AMD EPYC).", "r²SCAN single point, 2 runs (10 atoms): 15 s (192 k-points, light settings) and 21 s (60 k-points, spin-polarised) on 4 vCPUs (Intel Xeon).", "r²SCAN single point, 9 runs: from 8 s (10 atoms, 192 k-points, spin-polarised, light settings) to 23 s (20 atoms, 96 k-points, spin-polarised, light settings) on 16 vCPUs, summing to 2.1 min.", "r²SCAN relaxation, 2 runs (10 atoms): 19 s (240 k-points, 8 steps) and 24 s (560 k-points, 6 steps) on 16 vCPUs.", "r²SCAN single point with band energies (10 atoms, 270 k-points, bands at 387 k-points): 14 s on 16 vCPUs (AMD EPYC).", "r²SCAN single point with density of states (10 atoms, 120 k-points, 960-point k-mesh for the density of states): 11 s on 16 vCPUs (AMD EPYC).", "r²SCAN+SOC single point with density of states (10 atoms, 120 k-points, 960-point k-mesh for the density of states): 44 s on 16 vCPUs (AMD EPYC).", "Together these used 66 vCPU-minutes."]}}